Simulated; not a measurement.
{"subject": "2H-MoS₂ with Os on 4.17% of the Mo sites (7.7×10²⁰ cm⁻³)", "series": ["Dopants on 4.17% of the Mo sites of 2H-MoS₂ (7.7×10²⁰ cm⁻³)", "Os on Mo in 2H-MoS₂"], "host": {"name": "2H-MoS₂", "space_group": "P6_3/mmc", "conventional_vectors_ang": {"a": [3.173, 0.0, 0.0], "b": [-1.587, 2.748, 0.0], "c": [0.0, 0.0, 12.436]}, "about": "Its lattice was relaxed beforehand in our DFT code, with r²SCAN+rVV10. It's the bulk layered crystal, and not a monolayer. Where the cell has several layers, only one holds a dopant.", "conduction_edge_at": "0.53 of the way from Γ to K", "valence_edge_at": "Γ"}, "cell": {"about": "One neutral dopant in a periodic cell with the undoped lattice, so the dopants form an ordered array, all of them substitutional, with no pairs, clusters or compensating defects. It doesn't show whether so much can be dissolved, or how much of it would be active in a real sample. In particular, one neutral dopant can't form a negative DX centre by taking another's electron.", "formula": "Mo23S48Os", "nearest_dopants_apart_ang": 11.0, "vectors_ang": [[0.0, 10.992, 0.0], [-9.52, 5.496, 0.0], [0.0, 0.0, 12.436]]}, "structure": {"method": "r²SCAN+rVV10 in VASP 6.6.1 (our patched build), on a k-mesh of 3×3×3, through Γ, with our own optimiser. PBEsol first relaxed 6 starts with no symmetry in a cell of 72 atoms: the dopant on its site, with its neighbours moved out or in, with a bond broken in either of two ways, and shaken. r²SCAN+rVV10 then relaxed the lowest few there, each with the symmetry that it nearly had, and the best once more with no symmetry and a bond stretched. A form with less symmetry is taken only if it's lower by about 0.03 eV. In r²SCAN+rVV10, a dopant whose valence differs from the replaced atom's began with a moment, and unless one is given lost it, or was lower without it. A hybrid's own relaxation, which wasn't run, might trap a carrier that this leaves free.", "known_error": "The search can miss a lower form for a dopant with two or more spare electrons. ", "site": "Mo site, beside 6 S", "point_group": "mm2", "keeps_the_site's_symmetry": false, "dopant's_move_ang": 0.27, "bonds_ang": ["S 2.322", "S 2.322", "S 2.407", "S 2.407", "S 2.407", "S 2.407"], "the_replaced_atom's_bonds_ang": ["S 2.405", "S 2.405", "S 2.405", "S 2.405", "S 2.405", "S 2.405"], "atoms_near_the_dopant_ang": ["Os 0.000 0.000 0.000", "S 0.000 1.672 1.612", "S 0.000 1.672 -1.612", "S -1.474 -1.189 1.487", "S -1.474 -1.189 -1.487", "S 1.474 -1.189 1.487", "S 1.474 -1.189 -1.487", "Mo -1.577 2.505 0.000", "Mo 1.577 2.505 0.000", "Mo 3.139 -0.279 0.000", "Mo -3.139 -0.279 0.000", "Mo -1.580 -3.133 0.000", "Mo 1.580 -3.133 0.000", "S -3.168 1.556 1.553", "S -3.168 1.556 -1.553", "S 3.168 1.556 1.553", "S 3.168 1.556 -1.553"], "other_forms": [{"energy_over_it_eV": 0.32, "site": "Mo site, beside 6 S", "point_group": "-6m2", "keeps_the_site's_symmetry": true, "dopant's_move_ang": 0.0, "bonds_ang": ["S 2.379", "S 2.379", "S 2.379", "S 2.379", "S 2.379", "S 2.379"], "moment_bohr_magnetons": 1.79}, {"energy_over_it_eV": 0.34, "site": "Mo site, beside 6 S", "point_group": "mm2", "keeps_the_site's_symmetry": false, "dopant's_move_ang": 0.11, "atoms'_largest_offset_from_that_point_group_ang": 0.005, "bonds_ang": ["S 2.368", "S 2.368", "S 2.368", "S 2.368", "S 2.402", "S 2.402"]}]}, "lattice_strain": {"method": "r²SCAN+rVV10 in VASP 6.6.1 (our patched build): the doped cell's stress, less the undoped cell's and corrected for the plane waves' cutoff and the forces left on its atoms, over the host's stiffness. This is the strain that would free the cell, to first order, averaged over the dopant's orientations. It includes the free carriers' own effect. The bands below are at the undoped lattice, and the gap's further change is the undoped host's under this strain, in r²SCAN+rVV10.", "known_error": "Against measured lattices, for 17 dopants in Si, Ge, diamond, GaAs, GaSb and two oxides, the median error in the strain over the dopants' density was 0.25 Å³, or 9%, with every sign right, which passed our check. In those oxides, Nb's in SrTiO₃ was 1% too large, and Sn's in In₂O₃ 37% too small. It has no layered host.", "mean_linear_strain_percent": 0.033, "by_axis_percent": {"across c": 0.094, "along c": -0.089}, "linear_strain_over_the_dopants'_density_ang3": 0.43, "gap's_further_change_eV": -0.006}, "bands": {"method": "Each method is a self-consistent run in VASP 6.6.1 (our patched build) on the structure above, with a Gaussian smearing of 0.08 eV and no spin–orbit coupling. Our own script unfolds its orbitals by projecting them on the host's Bloch states. A doped cell's band edge is where most of the weight of the host's edge state has gone, so the dopant's own states may lie in the gap beyond it. Where the dopant splits degenerate states, an edge or valley is the mean of those that fold onto one k-point of the cell. Changes are from the same cell with no dopant, and an edge's own shift is against the mean potential at the cores of the host's atoms beyond the dopant's neighbours. A share on an atom is that of the weight within all the atoms' spheres. Carriers count as free where over half of their orbital (or 35%, if that gives a whole number of them) lies on the host's few states nearest the edge, or nearly all on its nearest dozen, and the edge itself holds some. Two filled orbitals that share one such state evenly count as one. The plane waves reach 330 eV, with the PAW files Mo_sv, Os_pv and S_GW. Levels are from the doped cell's valence edge, and their ranges are over the k-points that were run. The dopant's own are the states with over a quarter of their weight on it, within the energies that were looked at. For these levels, an edge that isn't well defined is taken as the undoped cell's, aligned by the potential at the cores, or, in a cell with no free carriers or partly filled band, as its lowest empty level, if that is higher.", "known_error": "Which of a dopant's carriers are bound, and its own levels, weren't checked against measurements, and one dopant in a cell can't be a mixture of charge states. Mo on 6.25% of In₂O₃'s In sites has no free electrons here in HSE06, though measured Mo-doped films have 2 to 5×10²⁰ cm⁻³. In our tests on F in ZnO and Al in Si, a cutoff of 620 eV with finer grids moved the meta-GGAs' change of gap, Fermi level and mass by at most 1%. For Al in 54 atoms of Si, a finer k-mesh moved HSE06's by 3%, 1% and under 1%. The array's shape matters. For 147 dopants in two shapes of cell, scaled to one concentration, r²SCAN's change of gap differed by a median of 0.012 eV (28% of it), and for one in ten by over 0.04 eV, or more than its own size. ", "HSE06, a screened hybrid": {"k_mesh": "2×2×2, shifted off Γ", "spin": "It was run without spin.", "outcome": "It gives no free carriers.", "undoped_gap_eV": 1.489, "conduction_edge": {"shift_eV": -0.02, "weight_kept_percent": 71, "on_the_dopant_percent": 1.0, "split_between": [{"shift_eV": -0.184, "weight_percent": 22}, {"shift_eV": -0.008, "weight_percent": 62}, {"shift_eV": 0.276, "weight_percent": 8}]}, "valence_edge": {"note": "It isn't well defined, since the dopant spreads its weight over levels that lie well apart.", "split_between": [{"shift_eV": -0.102, "weight_percent": 76}, {"shift_eV": 0.133, "weight_percent": 21}]}, "gap_between_the_cell's_filled_and_empty_bands_at_the_k_points_run_eV": 0.969, "next_valleys": [{"band": "conduction", "at": "K", "from_the_edge_when_undoped_eV": 0.001, "change_eV": -0.038}], "impurity_bands_in_the_gap": [{"mean_eV": 0.25, "range_eV": [0.13, 0.31], "filled_percent": 100, "on_the_dopant_percent": 22, "on_its_neighbours_percent": 12, "can_hold_electrons": 2}], "energies_looked_at_eV": [-1.3, 2.6]}, "r²SCAN, a meta-GGA": {"k_mesh": "5×5×5, through Γ", "spin": "It was run without spin.", "outcome": "It gives no free carriers.", "undoped_gap_eV": 1.03, "gap_change_eV": 0.054, "conduction_edge": {"shift_eV": -0.021, "weight_kept_percent": 70, "on_the_dopant_percent": 1.5, "split_between": [{"shift_eV": -0.183, "weight_percent": 16}, {"shift_eV": -0.14, "weight_percent": 10}, {"shift_eV": -0.006, "weight_percent": 57}, {"shift_eV": 0.272, "weight_percent": 8}]}, "valence_edge": {"shift_eV": -0.074, "weight_kept_percent": 86, "on_the_dopant_percent": 7.1, "split_between": [{"shift_eV": -0.074, "weight_percent": 86}, {"shift_eV": 0.194, "weight_percent": 11}]}, "gap_between_the_cell's_filled_and_empty_bands_at_the_k_points_run_eV": 0.435, "next_valleys": [{"band": "conduction", "at": "K", "from_the_edge_when_undoped_eV": 0.064, "change_eV": 0.006}], "impurity_bands_in_the_gap": [{"mean_eV": 0.41, "range_eV": [0.27, 0.48], "filled_percent": 100, "on_the_dopant_percent": 25, "on_its_neighbours_percent": 12, "can_hold_electrons": 2}], "energies_looked_at_eV": [-1.2, 2.1], "notes": ["The cell's own gap is narrower than that between these edges, since other states lie between them."]}, "TASK, a meta-GGA made for band gaps": {"k_mesh": "5×5×5, through Γ", "spin": "It was run without spin.", "outcome": "It gives no free carriers.", "undoped_gap_eV": 1.225, "gap_change_eV": 0.089, "conduction_edge": {"shift_eV": 0.013, "weight_kept_percent": 77, "on_the_dopant_percent": 1.4, "split_between": [{"shift_eV": -0.271, "weight_percent": 11}, {"shift_eV": -0.018, "weight_percent": 65}, {"shift_eV": 0.207, "weight_percent": 9}]}, "valence_edge": {"shift_eV": -0.076, "weight_kept_percent": 87, "on_the_dopant_percent": 6.9, "split_between": [{"shift_eV": -0.076, "weight_percent": 87}, {"shift_eV": 0.219, "weight_percent": 10}]}, "gap_between_the_cell's_filled_and_empty_bands_at_the_k_points_run_eV": 0.522, "next_valleys": [{"band": "conduction", "at": "K", "from_the_edge_when_undoped_eV": -0.072, "change_eV": -0.073}], "impurity_bands_in_the_gap": [{"mean_eV": 0.43, "range_eV": [0.29, 0.5], "filled_percent": 100, "on_the_dopant_percent": 25, "on_its_neighbours_percent": 12, "can_hold_electrons": 2}, {"mean_eV": 1.22, "range_eV": [1.02, 1.33], "filled_percent": 0, "on_the_dopant_percent": 24, "on_its_neighbours_percent": 11, "can_hold_electrons": 2}], "energies_looked_at_eV": [-1.2, 2.2], "notes": ["The cell's own gap is narrower than that between these edges, since other states lie between them.", "In this method the undoped conduction band has another state 0.07 eV further into the gap than the edge that is followed, and so a narrower gap than is given."]}, "LAK, a meta-GGA made for gaps and bonding": {"k_mesh": "5×5×5, through Γ", "spin": "It was run without spin.", "outcome": "It gives no free carriers.", "undoped_gap_eV": 1.08, "gap_change_eV": 0.055, "conduction_edge": {"shift_eV": -0.023, "weight_kept_percent": 71, "on_the_dopant_percent": 1.3, "split_between": [{"shift_eV": -0.191, "weight_percent": 15}, {"shift_eV": -0.149, "weight_percent": 9}, {"shift_eV": -0.009, "weight_percent": 60}, {"shift_eV": 0.258, "weight_percent": 8}]}, "valence_edge": {"shift_eV": -0.078, "weight_kept_percent": 85, "on_the_dopant_percent": 7.4, "split_between": [{"shift_eV": -0.078, "weight_percent": 85}, {"shift_eV": 0.172, "weight_percent": 12}]}, "gap_between_the_cell's_filled_and_empty_bands_at_the_k_points_run_eV": 0.51, "next_valleys": [{"band": "conduction", "at": "K", "from_the_edge_when_undoped_eV": 0.039, "change_eV": 0.006}], "impurity_bands_in_the_gap": [{"mean_eV": 0.38, "range_eV": [0.25, 0.45], "filled_percent": 100, "on_the_dopant_percent": 25, "on_its_neighbours_percent": 11, "can_hold_electrons": 2}], "energies_looked_at_eV": [-1.2, 2.1], "notes": ["The cell's own gap is narrower than that between these edges, since other states lie between them."]}, "agreement": "The methods agree on the number of free carriers. At the undoped lattice the gap widens in r²SCAN, TASK and LAK."}, "run_times": ["PBEsol relaxation of a doped cell in VASP, 6 runs (72 atoms): 663 to 2,060 s each on 16 vCPUs (AMD EPYC, Intel Xeon).", "r²SCAN+rVV10 relaxation of a doped cell in VASP, 5 runs (72 atoms): 1,009 to 2,843 s each on 32 vCPUs (AMD EPYC, Intel Xeon).", "r²SCAN bands of the doped cell in VASP (72 atoms): 1,402 s on 32 vCPUs (AMD EPYC).", "r²SCAN+rVV10 stress of the doped cell in VASP (72 atoms): 1,980 s on 32 vCPUs (AMD EPYC).", "r²SCAN+rVV10 stress of the undoped cell in VASP (72 atoms): 1,546 s on 32 vCPUs (AMD EPYC).", "r²SCAN bands of the undoped cell in VASP (72 atoms): 1,108 s on 32 vCPUs (AMD EPYC).", "TASK bands of the doped cell in VASP (72 atoms): 1,423 s on 32 vCPUs (AMD EPYC).", "TASK bands of the undoped cell in VASP (72 atoms): 927 s on 32 vCPUs (Intel Xeon).", "LAK bands of the doped cell in VASP (72 atoms): 1,665 s on 32 vCPUs (AMD EPYC).", "LAK bands of the undoped cell in VASP (72 atoms): 1,018 s on 32 vCPUs (AMD EPYC).", "HSE06 bands of the doped cell in VASP (72 atoms): 6,952 s on 32 vCPUs (Intel Xeon).", "HSE06 bands of the undoped cell in VASP (72 atoms): 7,303 s on 32 vCPUs (AMD EPYC)."]}